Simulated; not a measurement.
{"series": "interstitial F in a stack of amorphous HfO₂ on amorphous InGaZnO₄, by its depth at interface 1, amorphous InGaZnO₄ under amorphous HfO₂", "what_changes": "its depth, and with it the local bonds and strain, and the potential of any built-in field, which in a glass is an accident of this small cell", "about": "These values are gathered from the members' own records, and the series may have further members that aren't given here. A pair of members is compared in the methods that have both. The methods disagree on it if two put it in opposite orders, each by more than any stated margin, and it's otherwise too close to tell if one is within that margin. Signs are counted likewise. A percentage is null where the mean size is within the margin. Agreement between methods doesn't show that they're right.", "quantities": [{"quantity": "the formation energy of charge −1, in eV, with atoms exchanged with their elements and the Fermi level at the valence edge of amorphous InGaZnO₄", "methods_and_checks": ["Plane-wave PAW DFT, with waves that fade out about a cutoff of 510 eV and end at 561, the one k-point (¼, ¼, ¼) and 0.01 eV of Gaussian smearing. The meta-GGA r²SCAN and the screened hybrid HSE06 each relaxed all the atoms, at a fixed lattice. Each cell is a periodic stack of 200 to 350 atoms or so, and a charge's images are corrected for in a model of layered dielectrics. Each charge has the lowest form that a search found near that site with the charge kept at the defect. Where a level lies outside the stack's gap, one of its charges is only metastable, and may lie several eV over a form that gives its carrier to the bands. A layer's band edges are calculated apart, in the same functional on a k-mesh, and lined up by the potential at its inner atoms. They are the bulk material's, and lack a thin layer's confinement, though a monolayer's are those of the lone sheet. A crystal's have r²SCAN's shift from spin–orbit coupling, which nothing else has, and a glass's lie in the tails of its bands. Against 10 measured levels of dangling bonds at Si and SiC under SiO₂, HSE06 was 0.58 eV off on average (28% of the gap). That failed our check, as it did no better between like cases than predicting no change. On Si its +1/0 levels were on average 0.31 eV too low (28%), and its 0/−1 levels 0.13 eV too high (12%). On SiC those of a C adatom over a second-layer C, which may not be the measured centre, were 2.01 eV too high (62%). Against 46 measured levels of main-group defects in bulk crystals, placed in the middle of such stacks' channels, HSE06 gave a value for 43, and was 0.13 eV off on average (7% of the gap). That missed our marks, but beat predicting no change between like cases. Against 24 measured levels of transition metals placed likewise, HSE06 was 0.18 eV off on average (13% of the gap). That passed our check. Against 9 measured levels in insulators, which are less surely assigned, HSE06 gave a value for 7, and was 0.54 eV off on average (8% of the insulator's calculated gap), mostly too low. That missed our marks, but beat predicting no change between like cases. Against 36 measured valence offsets at insulators, HSE06 was 0.73 eV off on average (36% of their size), mostly too low. That missed our marks, but beat predicting no change between like cases. HSE06's isotropic hyperfine couplings were a median of 22% from 9 measured ones. That missed our marks, but beat predicting no change between like cases."], "members": [{"member": "5.0 Å into the amorphous InGaZnO₄ from interface 2, amorphous InGaZnO₄ over amorphous HfO₂ (started beside O66)", "HSE06": 0.07, "HISS": 0.26, "r²SCAN": -0.99}, {"member": "1.4 Å into the amorphous InGaZnO₄ from interface 1, amorphous InGaZnO₄ under amorphous HfO₂ (started beside O104)", "note": "In HSE06 these atoms have left their sites in the clean stack, by up to 1.8 Å: in charge +1, O76. The energies and levels of such a charge include that rearrangement. In charge 0 the atoms ended in different forms in HSE06 and r²SCAN, so part of their difference is one of structure. In HSE06's charge +1 the stack's own anions have bonded to each other (O76–O84), which takes two holes. A level that makes such a bond may be the stack's own, and the search reaches it beside only some defects. In HSE06's charge 0 the atoms that have moved or rebonded reach nearly or right across the cell, so that form may need its own periodic images. ", "HISS": 0.05, "r²SCAN": -1.35}, {"member": "1.4 Å into the amorphous InGaZnO₄ from interface 1, amorphous InGaZnO₄ under amorphous HfO₂ (started beside O63)", "note": "In charge 0 the atoms ended in different forms in HSE06 and r²SCAN, so part of their difference is one of structure. In HSE06's charge +1 the stack's own anions have bonded to each other (O63–O259), which takes two holes. A level that makes such a bond may be the stack's own, and the search reaches it beside only some defects. In HSE06's charge +1 and 0 the atoms that have moved or rebonded reach nearly or right across the cell, so that form may need its own periodic images. ", "HISS": 0.06, "r²SCAN": -1.35}, {"member": "0.6 Å into the amorphous InGaZnO₄ from interface 1, amorphous InGaZnO₄ under amorphous HfO₂ (started beside O113)", "note": "In HSE06 these atoms have left their sites in the clean stack, by up to 2.3 Å: in charge +1, Zn57, O113 and O114; in charge 0, O114. The energies and levels of such a charge include that rearrangement. In HSE06's charge +1 the stack has rebonded well beyond the defect, and an atom over 5 Å away has moved by over 1 Å. Its energy and levels include that rearrangement. In HSE06's charge +1 the stack's own anions have bonded to each other (O113–O242), which takes two holes. A level that makes such a bond may be the stack's own, and the search reaches it beside only some defects. In HSE06's charge +1 and 0 the added atom has pushed one of the stack's own over 2 Å away. The place given is the added atom's, and the trap may lie several Å from it. In HSE06's charge +1, 0 and −1 the atoms that have moved or rebonded reach nearly or right across the cell, so that form may need its own periodic images. ", "HSE06": -0.45, "HISS": -0.38, "r²SCAN": -1.4}, {"member": "0.4 Å into the amorphous InGaZnO₄ from interface 1, amorphous InGaZnO₄ under amorphous HfO₂ (started beside O128)", "note": "In HSE06's charge +1 the stack's own anions have bonded to each other (O64–O198), which takes two holes. A level that makes such a bond may be the stack's own, and the search reaches it beside only some defects. In HSE06's charge +1 the atoms that have moved or rebonded reach nearly or right across the cell, so that form may need its own periodic images. In a cell of twice the area, charge 0 didn't stay at the defect or gave no result, so it may be bound only by the small cell.", "HSE06": -0.08}, {"member": "6.1 Å into the amorphous HfO₂ from interface 1, amorphous InGaZnO₄ under amorphous HfO₂ (started beside O221)", "note": "In HSE06 these atoms have left their sites in the clean stack, by up to 1.6 Å: in charge +1, O221. The energies and levels of such a charge include that rearrangement. In HSE06's charge +1 the stack's own anions have bonded to each other (O88–O221), which takes two holes. A level that makes such a bond may be the stack's own, and the search reaches it beside only some defects. In HSE06's charge +1, 0 and −1 the atoms that have moved or rebonded reach nearly or right across the cell, so that form may need its own periodic images. ", "HSE06": -0.17, "HISS": 0.05, "r²SCAN": -1.15}]}, {"quantity": "the formation energy of charge +1, in eV, with atoms exchanged with their elements and the Fermi level at the valence edge of amorphous InGaZnO₄", "methods_and_checks": ["Plane-wave PAW DFT, with waves that fade out about a cutoff of 510 eV and end at 561, the one k-point (¼, ¼, ¼) and 0.01 eV of Gaussian smearing. The meta-GGA r²SCAN and the screened hybrid HSE06 each relaxed all the atoms, at a fixed lattice. Each cell is a periodic stack of 200 to 350 atoms or so, and a charge's images are corrected for in a model of layered dielectrics. Each charge has the lowest form that a search found near that site with the charge kept at the defect. Where a level lies outside the stack's gap, one of its charges is only metastable, and may lie several eV over a form that gives its carrier to the bands. A layer's band edges are calculated apart, in the same functional on a k-mesh, and lined up by the potential at its inner atoms. They are the bulk material's, and lack a thin layer's confinement, though a monolayer's are those of the lone sheet. A crystal's have r²SCAN's shift from spin–orbit coupling, which nothing else has, and a glass's lie in the tails of its bands. Against 10 measured levels of dangling bonds at Si and SiC under SiO₂, HSE06 was 0.58 eV off on average (28% of the gap). That failed our check, as it did no better between like cases than predicting no change. On Si its +1/0 levels were on average 0.31 eV too low (28%), and its 0/−1 levels 0.13 eV too high (12%). On SiC those of a C adatom over a second-layer C, which may not be the measured centre, were 2.01 eV too high (62%). Against 46 measured levels of main-group defects in bulk crystals, placed in the middle of such stacks' channels, HSE06 gave a value for 43, and was 0.13 eV off on average (7% of the gap). That missed our marks, but beat predicting no change between like cases. Against 24 measured levels of transition metals placed likewise, HSE06 was 0.18 eV off on average (13% of the gap). That passed our check. Against 9 measured levels in insulators, which are less surely assigned, HSE06 gave a value for 7, and was 0.54 eV off on average (8% of the insulator's calculated gap), mostly too low. That missed our marks, but beat predicting no change between like cases. Against 36 measured valence offsets at insulators, HSE06 was 0.73 eV off on average (36% of their size), mostly too low. That missed our marks, but beat predicting no change between like cases. HSE06's isotropic hyperfine couplings were a median of 22% from 9 measured ones. That missed our marks, but beat predicting no change between like cases."], "members": [{"member": "1.7 Å into the amorphous InGaZnO₄ from interface 1, amorphous InGaZnO₄ under amorphous HfO₂ (started beside O104)", "note": "In HSE06 these atoms have left their sites in the clean stack, by up to 1.8 Å: in charge +1, O76. The energies and levels of such a charge include that rearrangement. In charge 0 the atoms ended in different forms in HSE06 and r²SCAN, so part of their difference is one of structure. In HSE06's charge +1 the stack's own anions have bonded to each other (O76–O84), which takes two holes. A level that makes such a bond may be the stack's own, and the search reaches it beside only some defects. In HSE06's charge 0 the atoms that have moved or rebonded reach nearly or right across the cell, so that form may need its own periodic images. ", "HSE06": -3.21, "HISS": -3.92, "r²SCAN": -2.45}, {"member": "1.3 Å into the amorphous InGaZnO₄ from interface 1, amorphous InGaZnO₄ under amorphous HfO₂ (started beside O113)", "note": "In HSE06 these atoms have left their sites in the clean stack, by up to 2.3 Å: in charge +1, Zn57, O113 and O114; in charge 0, O114. The energies and levels of such a charge include that rearrangement. In HSE06's charge +1 the stack has rebonded well beyond the defect, and an atom over 5 Å away has moved by over 1 Å. Its energy and levels include that rearrangement. In HSE06's charge +1 the stack's own anions have bonded to each other (O113–O242), which takes two holes. A level that makes such a bond may be the stack's own, and the search reaches it beside only some defects. In HSE06's charge +1 and 0 the added atom has pushed one of the stack's own over 2 Å away. The place given is the added atom's, and the trap may lie several Å from it. In HSE06's charge +1, 0 and −1 the atoms that have moved or rebonded reach nearly or right across the cell, so that form may need its own periodic images. ", "HSE06": -3.63, "HISS": -4.77, "r²SCAN": -2.64}, {"member": "1.1 Å into the amorphous InGaZnO₄ from interface 1, amorphous InGaZnO₄ under amorphous HfO₂ (started beside O63)", "note": "In charge 0 the atoms ended in different forms in HSE06 and r²SCAN, so part of their difference is one of structure. In HSE06's charge +1 the stack's own anions have bonded to each other (O63–O259), which takes two holes. A level that makes such a bond may be the stack's own, and the search reaches it beside only some defects. In HSE06's charge +1 and 0 the atoms that have moved or rebonded reach nearly or right across the cell, so that form may need its own periodic images. ", "HSE06": -2.88, "HISS": -3.56}, {"member": "2.7 Å into the amorphous HfO₂ from interface 1, amorphous InGaZnO₄ under amorphous HfO₂ (started beside O128)", "note": "In HSE06's charge +1 the stack's own anions have bonded to each other (O64–O198), which takes two holes. A level that makes such a bond may be the stack's own, and the search reaches it beside only some defects. In HSE06's charge +1 the atoms that have moved or rebonded reach nearly or right across the cell, so that form may need its own periodic images. In a cell of twice the area, charge 0 didn't stay at the defect or gave no result, so it may be bound only by the small cell.", "HSE06": -3.72, "HISS": -4.51, "r²SCAN": -2.93}, {"member": "6.0 Å into the amorphous HfO₂ from interface 1, amorphous InGaZnO₄ under amorphous HfO₂ (started beside O221)", "note": "In HSE06 these atoms have left their sites in the clean stack, by up to 1.6 Å: in charge +1, O221. The energies and levels of such a charge include that rearrangement. In HSE06's charge +1 the stack's own anions have bonded to each other (O88–O221), which takes two holes. A level that makes such a bond may be the stack's own, and the search reaches it beside only some defects. In HSE06's charge +1, 0 and −1 the atoms that have moved or rebonded reach nearly or right across the cell, so that form may need its own periodic images. ", "HSE06": -3.28, "HISS": -4.03}], "agreement": {"margin": 0.05, "all methods": {"on_each_member's_sign": {"agree": 5, "disagree": 0}, "on_each_pair's_order": {"agree": 9, "disagree": 1}}, "HISS against HSE06": {"on_each_member's_sign": {"agree": 5, "disagree": 0}, "on_each_pair's_order": {"agree": 9, "disagree": 1}, "mean_difference": -0.814, "mean_absolute_difference_as_percent_of_the_mean_size": 24.3, "mean_absolute_difference_in_changes_between_members_as_percent_of_their_mean_size": 47.6}, "r²SCAN against HSE06": {"on_each_member's_sign": {"agree": 3, "disagree": 0}, "on_each_pair's_order": {"agree": 3, "disagree": 0}, "mean_difference": 0.847, "mean_absolute_difference_as_percent_of_the_mean_size": 24.1, "mean_absolute_difference_in_changes_between_members_as_percent_of_their_mean_size": 45.1}}}, {"quantity": "the level +1/−1, in eV over the valence edge of amorphous InGaZnO₄", "methods_and_checks": ["Plane-wave PAW DFT, with waves that fade out about a cutoff of 510 eV and end at 561, the one k-point (¼, ¼, ¼) and 0.01 eV of Gaussian smearing. The meta-GGA r²SCAN and the screened hybrid HSE06 each relaxed all the atoms, at a fixed lattice. Each cell is a periodic stack of 200 to 350 atoms or so, and a charge's images are corrected for in a model of layered dielectrics. Each charge has the lowest form that a search found near that site with the charge kept at the defect. Where a level lies outside the stack's gap, one of its charges is only metastable, and may lie several eV over a form that gives its carrier to the bands. A layer's band edges are calculated apart, in the same functional on a k-mesh, and lined up by the potential at its inner atoms. They are the bulk material's, and lack a thin layer's confinement, though a monolayer's are those of the lone sheet. A crystal's have r²SCAN's shift from spin–orbit coupling, which nothing else has, and a glass's lie in the tails of its bands. Against 10 measured levels of dangling bonds at Si and SiC under SiO₂, HSE06 was 0.58 eV off on average (28% of the gap). That failed our check, as it did no better between like cases than predicting no change. On Si its +1/0 levels were on average 0.31 eV too low (28%), and its 0/−1 levels 0.13 eV too high (12%). On SiC those of a C adatom over a second-layer C, which may not be the measured centre, were 2.01 eV too high (62%). Against 46 measured levels of main-group defects in bulk crystals, placed in the middle of such stacks' channels, HSE06 gave a value for 43, and was 0.13 eV off on average (7% of the gap). That missed our marks, but beat predicting no change between like cases. Against 24 measured levels of transition metals placed likewise, HSE06 was 0.18 eV off on average (13% of the gap). That passed our check. Against 9 measured levels in insulators, which are less surely assigned, HSE06 gave a value for 7, and was 0.54 eV off on average (8% of the insulator's calculated gap), mostly too low. That missed our marks, but beat predicting no change between like cases. Against 36 measured valence offsets at insulators, HSE06 was 0.73 eV off on average (36% of their size), mostly too low. That missed our marks, but beat predicting no change between like cases. HSE06's isotropic hyperfine couplings were a median of 22% from 9 measured ones. That missed our marks, but beat predicting no change between like cases."], "members": [{"member": "in charge +1, 1.7 Å into the amorphous InGaZnO₄ from interface 1, amorphous InGaZnO₄ under amorphous HfO₂; in charge −1, 1.4 Å into the amorphous InGaZnO₄ from interface 1, amorphous InGaZnO₄ under amorphous HfO₂ (started beside O104)", "note": "In HSE06 these atoms have left their sites in the clean stack, by up to 1.8 Å: in charge +1, O76. The energies and levels of such a charge include that rearrangement. In charge 0 the atoms ended in different forms in HSE06 and r²SCAN, so part of their difference is one of structure. In HSE06's charge +1 the stack's own anions have bonded to each other (O76–O84), which takes two holes. A level that makes such a bond may be the stack's own, and the search reaches it beside only some defects. In HSE06's charge 0 the atoms that have moved or rebonded reach nearly or right across the cell, so that form may need its own periodic images. ", "HSE06": 1.49, "HISS": 1.99, "TASK": 0.41, "r²SCAN": 0.55}, {"member": "in charge +1, 1.1 Å into the amorphous InGaZnO₄ from interface 1, amorphous InGaZnO₄ under amorphous HfO₂; in charge −1, 1.4 Å into the amorphous InGaZnO₄ from interface 1, amorphous InGaZnO₄ under amorphous HfO₂ (started beside O63)", "note": "In charge 0 the atoms ended in different forms in HSE06 and r²SCAN, so part of their difference is one of structure. In HSE06's charge +1 the stack's own anions have bonded to each other (O63–O259), which takes two holes. A level that makes such a bond may be the stack's own, and the search reaches it beside only some defects. In HSE06's charge +1 and 0 the atoms that have moved or rebonded reach nearly or right across the cell, so that form may need its own periodic images. ", "HSE06": 1.32, "HISS": 1.81, "TASK": 0.22}, {"member": "in charge +1, 1.3 Å into the amorphous InGaZnO₄ from interface 1, amorphous InGaZnO₄ under amorphous HfO₂; in charge −1, 0.6 Å into the amorphous InGaZnO₄ from interface 1, amorphous InGaZnO₄ under amorphous HfO₂ (started beside O113)", "note": "In HSE06 these atoms have left their sites in the clean stack, by up to 2.3 Å: in charge +1, Zn57, O113 and O114; in charge 0, O114. The energies and levels of such a charge include that rearrangement. In HSE06's charge +1 the stack has rebonded well beyond the defect, and an atom over 5 Å away has moved by over 1 Å. Its energy and levels include that rearrangement. In HSE06's charge +1 the stack's own anions have bonded to each other (O113–O242), which takes two holes. A level that makes such a bond may be the stack's own, and the search reaches it beside only some defects. In HSE06's charge +1 and 0 the added atom has pushed one of the stack's own over 2 Å away. The place given is the added atom's, and the trap may lie several Å from it. In HSE06's charge +1, 0 and −1 the atoms that have moved or rebonded reach nearly or right across the cell, so that form may need its own periodic images. ", "HSE06": 1.59, "HISS": 2.2, "TASK": 0.35, "r²SCAN": 0.62}, {"member": "in charge +1, 2.7 Å into the amorphous HfO₂ from interface 1, amorphous InGaZnO₄ under amorphous HfO₂; in charge −1, 0.4 Å into the amorphous InGaZnO₄ from interface 1, amorphous InGaZnO₄ under amorphous HfO₂ (started beside O128)", "note": "In HSE06's charge +1 the stack's own anions have bonded to each other (O64–O198), which takes two holes. A level that makes such a bond may be the stack's own, and the search reaches it beside only some defects. In HSE06's charge +1 the atoms that have moved or rebonded reach nearly or right across the cell, so that form may need its own periodic images. In a cell of twice the area, charge 0 didn't stay at the defect or gave no result, so it may be bound only by the small cell.", "HSE06": 1.82, "TASK": 0.8, "r²SCAN": 0.84}, {"member": "in charge +1, 6.0 Å into the amorphous HfO₂ from interface 1, amorphous InGaZnO₄ under amorphous HfO₂; in charge −1, 6.1 Å into the amorphous HfO₂ from interface 1, amorphous InGaZnO₄ under amorphous HfO₂ (started beside O221)", "note": "In HSE06 these atoms have left their sites in the clean stack, by up to 1.6 Å: in charge +1, O221. The energies and levels of such a charge include that rearrangement. In HSE06's charge +1 the stack's own anions have bonded to each other (O88–O221), which takes two holes. A level that makes such a bond may be the stack's own, and the search reaches it beside only some defects. In HSE06's charge +1, 0 and −1 the atoms that have moved or rebonded reach nearly or right across the cell, so that form may need its own periodic images. ", "HSE06": 1.56, "HISS": 2.04, "TASK": 0.55}]}, {"quantity": "the level +1/0, in eV over the valence edge of amorphous InGaZnO₄", "methods_and_checks": ["Plane-wave PAW DFT, with waves that fade out about a cutoff of 510 eV and end at 561, the one k-point (¼, ¼, ¼) and 0.01 eV of Gaussian smearing. The meta-GGA r²SCAN and the screened hybrid HSE06 each relaxed all the atoms, at a fixed lattice. Each cell is a periodic stack of 200 to 350 atoms or so, and a charge's images are corrected for in a model of layered dielectrics. Each charge has the lowest form that a search found near that site with the charge kept at the defect. Where a level lies outside the stack's gap, one of its charges is only metastable, and may lie several eV over a form that gives its carrier to the bands. A layer's band edges are calculated apart, in the same functional on a k-mesh, and lined up by the potential at its inner atoms. They are the bulk material's, and lack a thin layer's confinement, though a monolayer's are those of the lone sheet. A crystal's have r²SCAN's shift from spin–orbit coupling, which nothing else has, and a glass's lie in the tails of its bands. Against 10 measured levels of dangling bonds at Si and SiC under SiO₂, HSE06 was 0.58 eV off on average (28% of the gap). That failed our check, as it did no better between like cases than predicting no change. On Si its +1/0 levels were on average 0.31 eV too low (28%), and its 0/−1 levels 0.13 eV too high (12%). On SiC those of a C adatom over a second-layer C, which may not be the measured centre, were 2.01 eV too high (62%). Against 46 measured levels of main-group defects in bulk crystals, placed in the middle of such stacks' channels, HSE06 gave a value for 43, and was 0.13 eV off on average (7% of the gap). That missed our marks, but beat predicting no change between like cases. Against 24 measured levels of transition metals placed likewise, HSE06 was 0.18 eV off on average (13% of the gap). That passed our check. Against 9 measured levels in insulators, which are less surely assigned, HSE06 gave a value for 7, and was 0.54 eV off on average (8% of the insulator's calculated gap), mostly too low. That missed our marks, but beat predicting no change between like cases. Against 36 measured valence offsets at insulators, HSE06 was 0.73 eV off on average (36% of their size), mostly too low. That missed our marks, but beat predicting no change between like cases. HSE06's isotropic hyperfine couplings were a median of 22% from 9 measured ones. That missed our marks, but beat predicting no change between like cases."], "members": [{"member": "in charge +1, 1.7 Å into the amorphous InGaZnO₄ from interface 1, amorphous InGaZnO₄ under amorphous HfO₂; in charge 0, 0.9 Å into the amorphous InGaZnO₄ from interface 1, amorphous InGaZnO₄ under amorphous HfO₂ (started beside O104)", "note": "In HSE06 these two charges are never the lowest together. In HSE06 these atoms have left their sites in the clean stack, by up to 1.8 Å: in charge +1, O76. The energies and levels of such a charge include that rearrangement. In charge 0 the atoms ended in different forms in HSE06 and r²SCAN, so part of their difference is one of structure. In HSE06's charge +1 the stack's own anions have bonded to each other (O76–O84), which takes two holes. A level that makes such a bond may be the stack's own, and the search reaches it beside only some defects. In HSE06's charge 0 the atoms that have moved or rebonded reach nearly or right across the cell, so that form may need its own periodic images. ", "HSE06": 1.94, "HISS": 2.46, "TASK": 0.89, "r²SCAN": 0.56}, {"member": "in charge +1, 1.3 Å into the amorphous InGaZnO₄ from interface 1, amorphous InGaZnO₄ under amorphous HfO₂; in charge 0, 1.2 Å into the amorphous InGaZnO₄ from interface 1, amorphous InGaZnO₄ under amorphous HfO₂ (started beside O113)", "note": "In HSE06 these two charges are never the lowest together. In HSE06 these atoms have left their sites in the clean stack, by up to 2.3 Å: in charge +1, Zn57, O113 and O114; in charge 0, O114. The energies and levels of such a charge include that rearrangement. In HSE06's charge +1 the stack has rebonded well beyond the defect, and an atom over 5 Å away has moved by over 1 Å. Its energy and levels include that rearrangement. In HSE06's charge +1 the stack's own anions have bonded to each other (O113–O242), which takes two holes. A level that makes such a bond may be the stack's own, and the search reaches it beside only some defects. In HSE06's charge +1 and 0 the added atom has pushed one of the stack's own over 2 Å away. The place given is the added atom's, and the trap may lie several Å from it. In HSE06's charge +1, 0 and −1 the atoms that have moved or rebonded reach nearly or right across the cell, so that form may need its own periodic images. ", "HSE06": 2.61, "HISS": 3.56, "TASK": 0.55, "r²SCAN": 1.17}, {"member": "in charge +1, 1.1 Å into the amorphous InGaZnO₄ from interface 1, amorphous InGaZnO₄ under amorphous HfO₂; in charge 0, 0.9 Å into the amorphous InGaZnO₄ from interface 1, amorphous InGaZnO₄ under amorphous HfO₂ (started beside O63)", "note": "In HSE06 these two charges are never the lowest together. In charge 0 the atoms ended in different forms in HSE06 and r²SCAN, so part of their difference is one of structure. In HSE06's charge +1 the stack's own anions have bonded to each other (O63–O259), which takes two holes. A level that makes such a bond may be the stack's own, and the search reaches it beside only some defects. In HSE06's charge +1 and 0 the atoms that have moved or rebonded reach nearly or right across the cell, so that form may need its own periodic images. ", "HSE06": 1.61, "HISS": 2.1, "TASK": 0.51}, {"member": "in charge +1, 2.7 Å into the amorphous HfO₂ from interface 1, amorphous InGaZnO₄ under amorphous HfO₂; in charge 0, 2.7 Å into the amorphous HfO₂ from interface 1, amorphous InGaZnO₄ under amorphous HfO₂ (started beside O128)", "note": "In HSE06 these two charges are never the lowest together. In HSE06's charge +1 the stack's own anions have bonded to each other (O64–O198), which takes two holes. A level that makes such a bond may be the stack's own, and the search reaches it beside only some defects. In HSE06's charge +1 the atoms that have moved or rebonded reach nearly or right across the cell, so that form may need its own periodic images. In a cell of twice the area, charge 0 didn't stay at the defect or gave no result, so it may be bound only by the small cell.", "HSE06": 2.18, "HISS": 2.69, "TASK": 1.2, "r²SCAN": 1.1}, {"member": "in charge +1, 6.0 Å into the amorphous HfO₂ from interface 1, amorphous InGaZnO₄ under amorphous HfO₂; in charge 0, 6.0 Å into the amorphous HfO₂ from interface 1, amorphous InGaZnO₄ under amorphous HfO₂ (started beside O221)", "note": "In HSE06 these two charges are never the lowest together. In HSE06 these atoms have left their sites in the clean stack, by up to 1.6 Å: in charge +1, O221. The energies and levels of such a charge include that rearrangement. In HSE06's charge +1 the stack's own anions have bonded to each other (O88–O221), which takes two holes. A level that makes such a bond may be the stack's own, and the search reaches it beside only some defects. In HSE06's charge +1, 0 and −1 the atoms that have moved or rebonded reach nearly or right across the cell, so that form may need its own periodic images. ", "HSE06": 1.72, "HISS": 2.19, "TASK": 0.59}], "agreement": {"margin": 0.05, "HISS against HSE06": {"on_each_member's_sign": {"agree": 5, "disagree": 0}, "on_each_pair's_order": {"agree": 10, "disagree": 0}, "mean_difference": 0.588, "mean_absolute_difference_as_percent_of_the_mean_size": 29.2, "mean_absolute_difference_in_changes_between_members_as_percent_of_their_mean_size": 40.2}, "TASK against HSE06": {"on_each_member's_sign": {"agree": 5, "disagree": 0}, "on_each_pair's_order": {"agree": 6, "disagree": 2, "too_close_to_tell": 2}, "mean_difference": -1.26, "mean_absolute_difference_as_percent_of_the_mean_size": 62.8, "mean_absolute_difference_in_changes_between_members_as_percent_of_their_mean_size": 91.1}, "r²SCAN against HSE06": {"on_each_member's_sign": {"agree": 3, "disagree": 0}, "on_each_pair's_order": {"agree": 3, "disagree": 0}, "mean_difference": -1.3, "mean_absolute_difference_as_percent_of_the_mean_size": 57.9, "mean_absolute_difference_in_changes_between_members_as_percent_of_their_mean_size": 53.7}}}, {"quantity": "the level 0/−1, in eV over the valence edge of amorphous InGaZnO₄", "methods_and_checks": ["Plane-wave PAW DFT, with waves that fade out about a cutoff of 510 eV and end at 561, the one k-point (¼, ¼, ¼) and 0.01 eV of Gaussian smearing. The meta-GGA r²SCAN and the screened hybrid HSE06 each relaxed all the atoms, at a fixed lattice. Each cell is a periodic stack of 200 to 350 atoms or so, and a charge's images are corrected for in a model of layered dielectrics. Each charge has the lowest form that a search found near that site with the charge kept at the defect. Where a level lies outside the stack's gap, one of its charges is only metastable, and may lie several eV over a form that gives its carrier to the bands. A layer's band edges are calculated apart, in the same functional on a k-mesh, and lined up by the potential at its inner atoms. They are the bulk material's, and lack a thin layer's confinement, though a monolayer's are those of the lone sheet. A crystal's have r²SCAN's shift from spin–orbit coupling, which nothing else has, and a glass's lie in the tails of its bands. Against 10 measured levels of dangling bonds at Si and SiC under SiO₂, HSE06 was 0.58 eV off on average (28% of the gap). That failed our check, as it did no better between like cases than predicting no change. On Si its +1/0 levels were on average 0.31 eV too low (28%), and its 0/−1 levels 0.13 eV too high (12%). On SiC those of a C adatom over a second-layer C, which may not be the measured centre, were 2.01 eV too high (62%). Against 46 measured levels of main-group defects in bulk crystals, placed in the middle of such stacks' channels, HSE06 gave a value for 43, and was 0.13 eV off on average (7% of the gap). That missed our marks, but beat predicting no change between like cases. Against 24 measured levels of transition metals placed likewise, HSE06 was 0.18 eV off on average (13% of the gap). That passed our check. Against 9 measured levels in insulators, which are less surely assigned, HSE06 gave a value for 7, and was 0.54 eV off on average (8% of the insulator's calculated gap), mostly too low. That missed our marks, but beat predicting no change between like cases. Against 36 measured valence offsets at insulators, HSE06 was 0.73 eV off on average (36% of their size), mostly too low. That missed our marks, but beat predicting no change between like cases. HSE06's isotropic hyperfine couplings were a median of 22% from 9 measured ones. That missed our marks, but beat predicting no change between like cases."], "members": [{"member": "in charge 0, 0.9 Å into the amorphous InGaZnO₄ from interface 1, amorphous InGaZnO₄ under amorphous HfO₂; in charge −1, 1.4 Å into the amorphous InGaZnO₄ from interface 1, amorphous InGaZnO₄ under amorphous HfO₂ (started beside O104)", "note": "In HSE06 these two charges are never the lowest together. In HSE06 these atoms have left their sites in the clean stack, by up to 1.8 Å: in charge +1, O76. The energies and levels of such a charge include that rearrangement. In charge 0 the atoms ended in different forms in HSE06 and r²SCAN, so part of their difference is one of structure. In HSE06's charge +1 the stack's own anions have bonded to each other (O76–O84), which takes two holes. A level that makes such a bond may be the stack's own, and the search reaches it beside only some defects. In HSE06's charge 0 the atoms that have moved or rebonded reach nearly or right across the cell, so that form may need its own periodic images. ", "HSE06": 1.03, "TASK": -0.07, "r²SCAN": 0.54}, {"member": "in charge 0, 0.9 Å into the amorphous InGaZnO₄ from interface 1, amorphous InGaZnO₄ under amorphous HfO₂; in charge −1, 1.4 Å into the amorphous InGaZnO₄ from interface 1, amorphous InGaZnO₄ under amorphous HfO₂ (started beside O63)", "note": "In HSE06 these two charges are never the lowest together. In charge 0 the atoms ended in different forms in HSE06 and r²SCAN, so part of their difference is one of structure. In HSE06's charge +1 the stack's own anions have bonded to each other (O63–O259), which takes two holes. A level that makes such a bond may be the stack's own, and the search reaches it beside only some defects. In HSE06's charge +1 and 0 the atoms that have moved or rebonded reach nearly or right across the cell, so that form may need its own periodic images. ", "HSE06": 1.03, "TASK": -0.07, "r²SCAN": 0.54}, {"member": "in charge 0, 1.2 Å into the amorphous InGaZnO₄ from interface 1, amorphous InGaZnO₄ under amorphous HfO₂; in charge −1, 0.6 Å into the amorphous InGaZnO₄ from interface 1, amorphous InGaZnO₄ under amorphous HfO₂ (started beside O113)", "note": "In HSE06 these two charges are never the lowest together. In HSE06 these atoms have left their sites in the clean stack, by up to 2.3 Å: in charge +1, Zn57, O113 and O114; in charge 0, O114. The energies and levels of such a charge include that rearrangement. In HSE06's charge +1 the stack has rebonded well beyond the defect, and an atom over 5 Å away has moved by over 1 Å. Its energy and levels include that rearrangement. In HSE06's charge +1 the stack's own anions have bonded to each other (O113–O242), which takes two holes. A level that makes such a bond may be the stack's own, and the search reaches it beside only some defects. In HSE06's charge +1 and 0 the added atom has pushed one of the stack's own over 2 Å away. The place given is the added atom's, and the trap may lie several Å from it. In HSE06's charge +1, 0 and −1 the atoms that have moved or rebonded reach nearly or right across the cell, so that form may need its own periodic images. ", "HSE06": 0.57, "HISS": 0.83, "TASK": 0.16, "r²SCAN": 0.07}, {"member": "in charge 0, 2.7 Å into the amorphous HfO₂ from interface 1, amorphous InGaZnO₄ under amorphous HfO₂; in charge −1, 0.4 Å into the amorphous InGaZnO₄ from interface 1, amorphous InGaZnO₄ under amorphous HfO₂ (started beside O128)", "note": "In HSE06 these two charges are never the lowest together. In HSE06's charge +1 the stack's own anions have bonded to each other (O64–O198), which takes two holes. A level that makes such a bond may be the stack's own, and the search reaches it beside only some defects. In HSE06's charge +1 the atoms that have moved or rebonded reach nearly or right across the cell, so that form may need its own periodic images. In a cell of twice the area, charge 0 didn't stay at the defect or gave no result, so it may be bound only by the small cell.", "TASK": 0.4, "r²SCAN": 0.58}, {"member": "in charge 0, 6.0 Å into the amorphous HfO₂ from interface 1, amorphous InGaZnO₄ under amorphous HfO₂; in charge −1, 6.1 Å into the amorphous HfO₂ from interface 1, amorphous InGaZnO₄ under amorphous HfO₂ (started beside O221)", "note": "In HSE06 these two charges are never the lowest together. In HSE06 these atoms have left their sites in the clean stack, by up to 1.6 Å: in charge +1, O221. The energies and levels of such a charge include that rearrangement. In HSE06's charge +1 the stack's own anions have bonded to each other (O88–O221), which takes two holes. A level that makes such a bond may be the stack's own, and the search reaches it beside only some defects. In HSE06's charge +1, 0 and −1 the atoms that have moved or rebonded reach nearly or right across the cell, so that form may need its own periodic images. ", "HSE06": 1.39, "HISS": 1.89, "TASK": 0.52, "r²SCAN": 0.65}]}, {"quantity": "the formation energy of charge 0, in eV, with atoms exchanged with their elements", "methods_and_checks": ["Plane-wave PAW DFT, with waves that fade out about a cutoff of 510 eV and end at 561, the one k-point (¼, ¼, ¼) and 0.01 eV of Gaussian smearing. The meta-GGA r²SCAN and the screened hybrid HSE06 each relaxed all the atoms, at a fixed lattice. Each cell is a periodic stack of 200 to 350 atoms or so, and a charge's images are corrected for in a model of layered dielectrics. Each charge has the lowest form that a search found near that site with the charge kept at the defect. Where a level lies outside the stack's gap, one of its charges is only metastable, and may lie several eV over a form that gives its carrier to the bands. A layer's band edges are calculated apart, in the same functional on a k-mesh, and lined up by the potential at its inner atoms. They are the bulk material's, and lack a thin layer's confinement, though a monolayer's are those of the lone sheet. A crystal's have r²SCAN's shift from spin–orbit coupling, which nothing else has, and a glass's lie in the tails of its bands. Against 10 measured levels of dangling bonds at Si and SiC under SiO₂, HSE06 was 0.58 eV off on average (28% of the gap). That failed our check, as it did no better between like cases than predicting no change. On Si its +1/0 levels were on average 0.31 eV too low (28%), and its 0/−1 levels 0.13 eV too high (12%). On SiC those of a C adatom over a second-layer C, which may not be the measured centre, were 2.01 eV too high (62%). Against 46 measured levels of main-group defects in bulk crystals, placed in the middle of such stacks' channels, HSE06 gave a value for 43, and was 0.13 eV off on average (7% of the gap). That missed our marks, but beat predicting no change between like cases. Against 24 measured levels of transition metals placed likewise, HSE06 was 0.18 eV off on average (13% of the gap). That passed our check. Against 9 measured levels in insulators, which are less surely assigned, HSE06 gave a value for 7, and was 0.54 eV off on average (8% of the insulator's calculated gap), mostly too low. That missed our marks, but beat predicting no change between like cases. Against 36 measured valence offsets at insulators, HSE06 was 0.73 eV off on average (36% of their size), mostly too low. That missed our marks, but beat predicting no change between like cases. HSE06's isotropic hyperfine couplings were a median of 22% from 9 measured ones. That missed our marks, but beat predicting no change between like cases."], "members": [{"member": "1.2 Å into the amorphous InGaZnO₄ from interface 1, amorphous InGaZnO₄ under amorphous HfO₂ (started beside O113)", "note": "In HSE06 these atoms have left their sites in the clean stack, by up to 2.3 Å: in charge +1, Zn57, O113 and O114; in charge 0, O114. The energies and levels of such a charge include that rearrangement. In HSE06's charge +1 the stack has rebonded well beyond the defect, and an atom over 5 Å away has moved by over 1 Å. Its energy and levels include that rearrangement. In HSE06's charge +1 the stack's own anions have bonded to each other (O113–O242), which takes two holes. A level that makes such a bond may be the stack's own, and the search reaches it beside only some defects. In HSE06's charge +1 and 0 the added atom has pushed one of the stack's own over 2 Å away. The place given is the added atom's, and the trap may lie several Å from it. In HSE06's charge +1, 0 and −1 the atoms that have moved or rebonded reach nearly or right across the cell, so that form may need its own periodic images. ", "HSE06": -1.02, "HISS": -1.21}, {"member": "0.9 Å into the amorphous InGaZnO₄ from interface 1, amorphous InGaZnO₄ under amorphous HfO₂ (started beside O104)", "note": "In HSE06 these atoms have left their sites in the clean stack, by up to 1.8 Å: in charge +1, O76. The energies and levels of such a charge include that rearrangement. In charge 0 the atoms ended in different forms in HSE06 and r²SCAN, so part of their difference is one of structure. In HSE06's charge +1 the stack's own anions have bonded to each other (O76–O84), which takes two holes. A level that makes such a bond may be the stack's own, and the search reaches it beside only some defects. In HSE06's charge 0 the atoms that have moved or rebonded reach nearly or right across the cell, so that form may need its own periodic images. ", "HSE06": -1.27, "r²SCAN": -1.89}, {"member": "0.9 Å into the amorphous InGaZnO₄ from interface 1, amorphous InGaZnO₄ under amorphous HfO₂ (started beside O63)", "note": "In charge 0 the atoms ended in different forms in HSE06 and r²SCAN, so part of their difference is one of structure. In HSE06's charge +1 the stack's own anions have bonded to each other (O63–O259), which takes two holes. A level that makes such a bond may be the stack's own, and the search reaches it beside only some defects. In HSE06's charge +1 and 0 the atoms that have moved or rebonded reach nearly or right across the cell, so that form may need its own periodic images. ", "HSE06": -1.27, "HISS": -1.47, "r²SCAN": -1.89}, {"member": "2.7 Å into the amorphous HfO₂ from interface 1, amorphous InGaZnO₄ under amorphous HfO₂ (started beside O128)", "note": "In HSE06's charge +1 the stack's own anions have bonded to each other (O64–O198), which takes two holes. A level that makes such a bond may be the stack's own, and the search reaches it beside only some defects. In HSE06's charge +1 the atoms that have moved or rebonded reach nearly or right across the cell, so that form may need its own periodic images. In a cell of twice the area, charge 0 didn't stay at the defect or gave no result, so it may be bound only by the small cell.", "HSE06": -1.54, "HISS": -1.82, "r²SCAN": -1.83}, {"member": "6.0 Å into the amorphous HfO₂ from interface 1, amorphous InGaZnO₄ under amorphous HfO₂ (started beside O221)", "note": "In HSE06 these atoms have left their sites in the clean stack, by up to 1.6 Å: in charge +1, O221. The energies and levels of such a charge include that rearrangement. In HSE06's charge +1 the stack's own anions have bonded to each other (O88–O221), which takes two holes. A level that makes such a bond may be the stack's own, and the search reaches it beside only some defects. In HSE06's charge +1, 0 and −1 the atoms that have moved or rebonded reach nearly or right across the cell, so that form may need its own periodic images. ", "HSE06": -1.56, "HISS": -1.84, "r²SCAN": -1.8}]}]}